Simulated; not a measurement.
{"formula": "V2W2Mo3", "space_group": "C2/m", "property": "Bader charges", "method": {"name": "r²SCAN, with Bader's analysis of the density", "program": "our DFT code", "known_error": "In our tests on over 100 crystals, our DFT code's and VASP's mean charges of an element differed by 0.01 e in the median, and by about 0.3 e at most, in perchlorates, where our DFT code's match a calculation with all the electrons."}, "notes": ["Sites are numbered by element in the order of the structure's list, and are given only where an element's atoms differ by 0.05 e or more.", "A Bader charge is not an oxidation state: in a salt it's usually smaller, and in an alloy it also counts how the atoms share the space.", "Our own script averages the atoms' charges, and gives any maximum of the density on a bond between two like atoms of a non-metal or metalloid to those atoms.", "Electrons between the atoms, as in an electride, count as an atom's unless the density has a maximum there.", "The values leave out spin–orbit coupling."], "values": {"mean_charges_e": {"V": 0.68, "W": -0.52, "Mo": -0.1}, "charges_of_unlike_sites_e": {"Mo1": -0.02, "Mo2": -0.14}, "mean_basin_volumes_Å3": {"V": 10.9, "W": 18.1, "Mo": 15.7}}, "structure": {"cell": {"a": 9.847, "b": 3.107, "c": 6.919, "beta": 97.68}, "sites": [["V", "4i", 0.1433, 0, 0.4288], ["W", "4i", 0.4284, 0, 0.2915], ["Mo", "2a", 0, 0, 0], ["Mo", "4i", 0.286, 0, 0.8531]], "relaxed_in": "r²SCAN", "starting_structure": "a calculated one from the Alexandria database"}, "ground_state": {"method": "r²SCAN", "program": "our DFT code", "energy_above_hull_meV_per_atom": 26, "magnetic_order": "none"}, "notes_on_the_results": {"notes": ["The remaining notes are on the crystal's structure and ground state.", "Another structure of this formula, one from Alexandria in space group C2/m too but with its atoms arranged differently, lies 13 meV per atom below the crystal."]}, "run_times": {"this_property": ["Our DFT code, r²SCAN single point with Bader charges (7 atoms, 960 k-points): 10 s on 16 vCPUs (AMD EPYC)."]}}